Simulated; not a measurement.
{"formula": "LaPd2O4", "space_group": "I4_1/a", "property": "magnetic ordering temperature, exchange couplings and magnons", "method": {"name": "r²SCAN linear response, with a classical Monte Carlo", "program": "The DFT code and UppASD 6.0.2", "known_error": "Our tests had too few crystals with such spins to give its error, but a weak ferromagnet's temperature can be over ten times too high."}, "notes": ["These values belong to the calculated collinear order, which may well not be the real one, and another order would have others.", "The spins are turned slightly, with all the electrons free to relax, and the energy is mapped on E = −Σ J e·e over pairs of unit vectors, so a positive J favours parallel spins.", "The response is on a k-mesh of 600 points, with 152 empty bands and a smearing of 0.1 eV.", "The model leaves out anisotropy, which can hold a collinear order against a small gain.", "The Curie–Weiss temperature is much rougher than an ordering temperature, and can have the wrong sign where couplings compete.", "A coupling's neighbours are the number of such pairs that an atom of its first site has, on average.", "The remaining notes are on the crystal's structure and ground state.", "Without a U, r²SCAN can turn an insulating oxide or halide with moments into a metal.", "r²SCAN can give a metal moments that are too large, or that the real one lacks, and can choose the wrong order."], "caution": "Some of these results are doubtful; see the notes after them.", "structure": {"origin_choice": 2, "cell": {"a": 5.942, "c": 10.296}, "sites": [["La", "4a", 0, 0.25, 0.125], ["Pd", "8d", 0, 0, 0.5], ["O", "16f", 0.1496, 0.0432, 0.3265]], "relaxed_in": "r²SCAN", "starting_structure": "a calculated one from the Materials Project"}, "values": {"curie_temperature_K": null, "mean_field_temperature_K": null, "curie_weiss_temperature_K": 55, "model_keeps_the_order": false, "magnon_bandwidth_meV": null, "mean_spins_with_what_they_induce_μB": {"Pd": 0.25}, "chief_couplings": [{"pair": "Pd–Pd", "distance_Å": 2.97, "neighbours": 2, "J_meV": 7.53}, {"pair": "Pd–Pd", "distance_Å": 3.32, "neighbours": 4, "J_meV": 0.95}, {"pair": "Pd–Pd", "distance_Å": 5.36, "neighbours": 8, "J_meV": -0.29}, {"pair": "Pd–Pd", "distance_Å": 5.94, "neighbours": 2, "J_meV": -1.1}, {"pair": "Pd–Pd", "distance_Å": 5.94, "neighbours": 6, "J_meV": -0.05}, {"pair": "Pd–Pd", "distance_Å": 6.64, "neighbours": 12, "J_meV": {"from": 0.1, "to": 0.3}}, {"pair": "Pd–Pd", "distance_Å": 8.91, "neighbours": 2, "J_meV": -2.42}, {"pair": "Pd–Pd", "distance_Å": 11.89, "neighbours": 2, "J_meV": -0.53}, {"pair": "Pd–Pd", "distance_Å": 11.89, "neighbours": 18, "J_meV": 0.0}]}, "ground_state": {"method": "r²SCAN", "program": "dft", "energy_above_hull_meV_per_atom": 0, "magnetic_order": "ferromagnetic", "kind_of_order_is_decided_in_this_method": false}, "notes_on_the_results": {"notes": ["No d or f shell in it has a moment of over 0.25 μB, so the model takes the atoms with the largest moments for its spins. Such moments needn't act as rigid spins, so its temperatures may be far off.", "An oxide or a halide without a gap is often a false metal, whose couplings can be far from the real crystal's.", "In this calculation it is a metal.", "All of one atom's couplings add up to: Pd +14.3 meV. The model fades them out between 7 and 14 Å, and each sum is of the faded ones, though the chief couplings are given whole.", "Cooled in UppASD, the model ends in a spiral with a period of about 17 Å, 1.1 meV per spin below this order. That gain is 13.3% of the cooled state's energy. In that state the Pd–Pd pairs at 2.97 Å that are parallel in this order have a mean cosine of +0.71, and the Pd–Pd pairs at 8.91 Å that are parallel in this order have a mean cosine of −0.71.", "In a classical Monte Carlo (UppASD) the cooled state orders at 25 K, against 64 K in mean field. Since that state isn't the collinear order that was calculated, neither of its temperatures is given as a value. Couplings from small turns may not hold so far from the calculated order, so they suggest only that turning some spins would lower it. Moments this small change their size as they turn, which the model leaves out, so the temperatures may be wrong by a factor of two or more.", "The remaining notes are on the crystal's structure and ground state.", "The magnetic order is undecided, since the lowest states are too close to rank with confidence."]}, "run_times": {"this_property": ["r²SCAN single point (14 atoms, 75 k-points, spin-polarised, light settings): 11 s on 4 vCPUs (AMD EPYC).", "r²SCAN single point with exchange couplings (14 atoms, 600 k-points, spin-polarised): 21 min on 16 vCPUs (AMD EPYC).", "UppASD, classical Heisenberg Monte Carlo temperature scan with the model's ground state (4 spins and 532 couplings per cell, supercells of some thousands of spins): 32 s on 16 vCPUs (AMD EPYC).", "Together these used 5.8 vCPU-hours."]}}